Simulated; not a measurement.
{"formula": "Zn2Sn", "space_group": "Imm2", "property": "Bader charges", "method": {"name": "r²SCAN, with Bader's analysis of the density", "program": "our DFT code", "known_error": "In our tests on over 100 crystals, our DFT code's and VASP's mean charges of an element differed by 0.01 e in the median, and by about 0.3 e at most, in perchlorates, where our DFT code's match a calculation with all the electrons."}, "notes": ["Sites are numbered by element in the order of the structure's list, and are given only where an element's atoms differ by 0.05 e or more.", "A Bader charge is not an oxidation state: in a salt it's usually smaller, and in an alloy it also counts how the atoms share the space.", "Our own script averages the atoms' charges, and gives any maximum of the density on a bond between two like atoms of a non-metal or metalloid to those atoms.", "Electrons between the atoms, as in an electride, count as an atom's unless the density has a maximum there.", "The values leave out spin–orbit coupling.", "The remaining notes are on the crystal's structure and ground state.", "r²SCAN puts grey tin, the reference for Sn, about 0.1 eV per atom too far below white tin, the metal (against the real difference in Mehl et al., arXiv:2010.07168). So a metal's formation energy can be about 0.1 eV too high for each Sn atom, as our fit to measured intermetallics also finds, with a wide scatter. That changes its energy above the hull only where elemental Sn is a competing phase."], "values": {"mean_charges_e": {"Zn": -0.03, "Sn": 0.05}, "charges_of_unlike_sites_e": {"Zn1": 0.01, "Zn2": -0.04, "Zn3": -0.04}, "mean_basin_volumes_Å3": {"Zn": 16.0, "Sn": 26.5}}, "structure": {"cell": {"a": 4.251, "b": 11.808, "c": 4.657}, "sites": [["Zn", "2a", 0, 0, 0], ["Zn", "2b", 0, 0.5, 0.1745], ["Zn", "4d", 0, 0.1137, 0.5037], ["Sn", "4d", 0, 0.3366, 0.6371]], "relaxed_in": "r²SCAN", "starting_structure": "a calculated one from the Alexandria database"}, "ground_state": {"method": "r²SCAN", "program": "our DFT code", "energy_above_hull_meV_per_atom": 94, "magnetic_order": "none"}, "notes_on_the_results": {"notes": ["The remaining notes are on the crystal's structure and ground state.", "The crystal's relaxation began in space group P1 with 6 atoms in the primitive cell, and ended within 0.03 Å of the higher symmetry of space group Imm2."]}, "run_times": {"this_property": ["Our DFT code, r²SCAN single point with Bader charges (6 atoms, 864 k-points): 28 s on 16 vCPUs (AMD EPYC)."]}}